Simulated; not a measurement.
{"formula": "CrFeB3", "space_group": "Cmcm", "property": "magnetocrystalline anisotropy and orbital moments", "method": {"name": "r²SCAN with spin–orbit coupling, in the projected form, by second variation, summed by tetrahedra", "program": "dft", "known_error": "On 20 ferromagnetic metals in our tests, given their measured structures and orders, it had the measured easy direction for 16 and the anisotropy constant within a factor of two for 10, but another order can reverse its sign. r²SCAN has no unique form for spins that can tilt. On 60 random magnets with small cells, in the DFT code but with smearing, older PAW data and coarser k-meshes, the spin–orbit part in its multicollinear form, which we trust less, differed from the projected form's by a median of 21%, and had the other sign for 6. In the projected form, second variation came within 10% of self-consistent runs for 56 of the 58 of those that had both."}, "notes": ["In the calculated order, spins are opposed in all of the Fe–Fe pairs at 2.67 Å and in all of the Cr–Fe pairs at 2.74 Å. The real crystal's pattern can be another.", "The anisotropy is for 0 K, and includes the dipolar energy. We haven't tested the orbital moments against measurements.", "An element's sites are numbered as they come in the structure.", "The remaining notes are on the crystal's structure and ground state.", "r²SCAN puts the magnetic metals Cr, Fe and Co too low in energy beside many of their compounds, so one that has been made can seem unstable, most of all where that element is among its competing phases.", "r²SCAN can give a metal moments that are too large, or that the real one lacks, and can choose the wrong order."], "structure": {"cell": {"a": 3.018, "b": 17.555, "c": 2.958}, "sites": [["Cr", "4c", 0, 0.0718, 0.25], ["Fe", "4c", 0, 0.7966, 0.25], ["B", "4c", 0, 0.3786, 0.25], ["B", "4c", 0, 0.4753, 0.25], ["B", "4c", 0, 0.6765, 0.25]], "relaxed_in": "r²SCAN", "starting_structure": "a calculated one from the Open Quantum Materials Database"}, "values": {"anisotropy_constant_MJ_per_m3": 0.064, "anisotropy_energy_meV_per_magnetic_atom": 0.0078, "easy_axis": "c", "hard_axis": "a", "direction_is_clear_of_the_k_point_error": true, "orbital_moments_μB": {"spins along c": {"Cr": -0.006, "Fe": 0.019, "B3": -0.001}, "spins along b": {"Cr": -0.014, "Fe": 0.026, "B3": 0.002}}}, "ground_state": {"method": "r²SCAN", "program": "dft", "energy_above_hull_meV_per_atom": 9, "magnetic_order": "antiferromagnetic"}, "notes_on_the_results": {"notes": ["Spin–orbit coupling is added to the collinear state by second variation. In r²SCAN the spin moments within atomic spheres are Cr ±1.63, Fe ±1.70 μB. The magnetic atoms are taken to be those of Cr and Fe.", "The easiest direction is c. Spins along b cost 0.0078 meV per magnetic atom more, and along a, the hardest, 0.0145. The barrier between the first two is K = 0.064 MJ/m³, to within about 0.027 from the k-points and how they are summed.", "In meV per magnetic atom, the energy along b less that along c is made of −0.0220 from spin–orbit coupling in second variation with smearing, −0.0022 from removing the smearing and +0.0320 from the dipolar fields between the atoms (without a sample's shape). Half the change in each element's spin–orbit energy is Cr −0.0306, Fe +0.0090, B −0.0001. That splits what two elements cause together equally between them, and would add up to the first part if second order were exact.", "Orbital moments are means over a site's atoms, projected on orthogonalised (Löwdin) atomic orbitals, in second variation, and positive where parallel to the atom's spin.", "The dipolar part is summed over the spin density of the run without spin–orbit coupling. It leaves out each atom's field on itself, taking an atom to be all the points that lie nearest to it. With touching spheres as the atoms, it would be +0.0319 meV per magnetic atom, in place of +0.0320.", "In its projected form, r²SCAN sees the spin density only along the direction that is being tested, so a tilt of the spins away from that direction has no exchange field.", "The finest k-mesh has 16,848 points. The directions' energies are summed on it by tetrahedra, which have no smearing but converge more slowly with the k-mesh. The density, the spin and orbital moments and the elements' shares have a Gaussian smearing of 0.1 eV. The PAW data and the cutoff, of 561 eV, are the defaults of the DFT code."]}, "run_times": {"this_property": ["r²SCAN single point (10 atoms, 624 k-points, spin-polarised): 36 s on 4 vCPUs (Intel Xeon).", "NumPy and SciPy, dipolar sum over the spin density: 6 s on 4 vCPUs (Intel Xeon).", "r²SCAN single point with force-theorem magnetic anisotropy, continued from the converged state, 2 runs (10 atoms, 624 k-points, spin-polarised): 6.1 min (4,992-point k-mesh for the non-self-consistent bands) and 14 min (16,848-point k-mesh for the non-self-consistent bands) on 4 vCPUs (Intel Xeon).", "Together these used 85 vCPU-minutes."]}}